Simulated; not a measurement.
{"formula": "Ca2CuIn6Sn2", "space_group": "P4/mmm", "property": "orbital make-up of the electronic states", "method": {"name": "r²SCAN, with Löwdin's projections of the states", "program": "our DFT code", "known_error": "In our tests on 61 crystals, our DFT code and VASP agreed within 0.05 eV on a centre and 1 point on a share nine times in ten, but another choice of orbitals often changes a share by 10 to 60% of itself, and typically moves a centre by 0.1 eV, or by 0.3 for an early metal's d and 0.7 for a metal's p."}, "notes": ["Our DFT code projects the states on free atoms' orbitals, made orthogonal by Löwdin's method, and our own script averages over energy, so counts and shares are approximate.", "A shell's centre is the mean energy of the middle 80% of its filled states, over all its element's atoms, and its marks are the means around their 10% and 90% points. Its count includes its share of the bonds, so a formally empty shell has one too.", "Energies are from the Fermi level, and states are counted down to −12 eV, or −17 for In 5s, In 5p, Sn 5s and Sn 5p. A shell may have gaps between its marks, so its centre is a mean and needn't be a level. Weight in a distant band can pull a mark far out, and the centre too.", "Densities of states are of both spins, and are converged to about 5%, except beside narrow peaks and in dips. Those at the Fermi level are averaged over about 0.1 eV, so beside a steep edge they take in its tail.", "The rest of the states lies in shells that aren't named, such as most elements' outer s, or in no orbital, as between the atoms. Most metals' empty p shells aren't projected on, so their neighbours' counts and shares take in part of that weight.", "The empty d shell of Ca is projected on for the shares, and not for the counts.", "The d shell of Ca is wide enough to take in part of the neighbours' states, so its weight at the Fermi level can be too high.", "These states are calculated without spin–orbit coupling, which would split In 5p and Sn 5p.", "The remaining notes are on the crystal's structure and ground state.", "r²SCAN puts grey tin, the reference for Sn, about 0.1 eV per atom too far below white tin, the metal (against the real difference in Mehl et al., arXiv:2010.07168). So a metal's formation energy can be about 0.1 eV too high for each Sn atom, as our fit to measured intermetallics also finds, with a wide scatter. That changes its energy above the hull only where elemental Sn is a competing phase."], "values": {"filled_shells": {"Cu 3d": {"electrons_per_atom": 9.7, "centre_eV": -3.56, "lower_mark_eV": -4.2, "upper_mark_eV": -2.8}, "In 5s": {"electrons_per_atom": 1.3, "centre_eV": -5.24, "lower_mark_eV": -8.6, "upper_mark_eV": -1.3}, "In 5p": {"electrons_per_atom": 2.1, "centre_eV": -3.22, "lower_mark_eV": -7.7, "upper_mark_eV": -0.5}, "Sn 5s": {"electrons_per_atom": 1.6, "centre_eV": -6.88, "lower_mark_eV": -9.1, "upper_mark_eV": -2.2}, "Sn 5p": {"electrons_per_atom": 2.8, "centre_eV": -2.59, "lower_mark_eV": -6.2, "upper_mark_eV": -0.6}}, "states_at_the_fermi_level_per_eV_per_atom": 0.47, "mean_states_per_eV_per_atom_in_ranges_from_the_fermi_level": {"−1.5 to 0 eV": 0.41, "−0.3 to 0 eV": 0.39, "0 to 0.3 eV": 0.41, "0 to 1.5 eV": 0.41}, "shares_at_the_fermi_level_percent": {"In 5p": 46, "Sn 5p": 15, "Ca 3d": 14, "In 5s": 13, "Sn 5s": 5, "Cu 3d": 2, "the rest": 4}, "states_at_the_fermi_level_per_eV_per_atom_of_its_element": {"Ca 3d": 0.37, "Cu 3d": 0.11, "In 5s": 0.11, "In 5p": 0.39, "Sn 5s": 0.13, "Sn 5p": 0.37}}, "structure": {"cell": {"a": 4.629, "c": 12.671}, "sites": [["Ca", "2g", 0, 0, 0.3073], ["Cu", "1a", 0, 0, 0], ["In", "2e", 0, 0.5, 0.5], ["In", "4i", 0, 0.5, 0.1191], ["Sn", "2h", 0.5, 0.5, 0.304]], "relaxed_in": "r²SCAN", "starting_structure": "a calculated one, made by putting other elements into a structure from the Materials Project or the Crystallography Open Database and relaxing it with the learned potential PET-OMat"}, "ground_state": {"method": "r²SCAN", "program": "our DFT code", "energy_above_hull_meV_per_atom": 37, "magnetic_order": "none"}, "notes_on_the_results": {"notes": ["Within 1.5 eV of the Fermi level the density of states, per eV and atom and averaged over about 0.1 eV, is highest (0.47) at +1.45 eV. Within 1.5 eV of the Fermi level it is lowest (0.33) at +0.35 eV."]}, "run_times": {"this_property": ["Our DFT code, r²SCAN single point with density of states, 2 runs (11 atoms, 192 k-points, 1,176-point k-mesh for the density of states): 26 s each on 16 vCPUs (AMD EPYC).", "Of these, the runs added for the analysis of the shells (methods run: r²SCAN) used 6.9 vCPU-minutes.", "Of these, the runs added for the analysis of the Fermi level (methods run: r²SCAN) used 6.9 vCPU-minutes.", "A calculation may also rest on runs that weren't added for it."]}}